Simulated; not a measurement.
{"formula": "C16H10F4O2S2", "space_group": "C2/c", "property": "relaxed structure and formation energy", "method": {"name": "r²SCAN+rVV10", "program": "dft", "known_error": "On molecular and organic crystals with hydrogen in our tests, none with a Hubbard U, it put 14 formation energies 0.1 eV per atom below their measured enthalpies, and made volumes 5% too small, on average. Its competing phases and elements may have used any of our builds. Put on one zero, their energies agreed within 0.13 meV per atom in nine of ten, but about one magnetic run in fifty ended in another state."}, "notes": ["The hull is built from a list of measured and predicted phases of these elements, in the same method. Most of those were relaxed by a learned potential and then loosely by DFT, which in a few left the potential's cell as it was.", "The formation energy leaves out zero-point energy, which matters with so much hydrogen.", "The cohesive energy is relative to free atoms, and not to free molecules.", "An organic compound can lie far above the hull and still keep, since its bonds change only over high barriers.", "The groups are judged by their atoms' distances, and leave out bonds to metals.", "A label such as C1 counts that element's sites, in the structure's order.", "The formation energy is relative to graphite, H₂ molecules, O₂ molecules, orthorhombic S₈ and F₂ molecules.", "Our list of phases has no other structure of this formula, so none was compared.", "In a crystal of molecules, the gap in r²SCAN+rVV10 was typically 35 to 45% narrower than by G₀W₀ in our tests."], "structure": {"cell": {"a": 20.753, "b": 7.914, "c": 9.672, "beta": 111.42}, "sites": [["C", "8f", 0.0328, 0.1192, 0.3028], ["C", "8f", 0.0354, 0.0703, 0.8154], ["C", "8f", 0.064, 0.4597, 0.172], ["C", "8f", 0.0875, 0.235, 0.3791], ["C", "8f", 0.1006, 0.388, 0.3222], ["C", "8f", 0.1393, 0.1941, 0.5176], ["C", "8f", 0.1899, 0.3157, 0.5672], ["C", "8f", 0.2506, 0.3103, 0.7012], ["H", "8f", 0.0083, 0.4702, 0.1457], ["H", "8f", 0.0708, 0.3751, 0.0891], ["H", "8f", 0.0838, 0.4161, 0.66], ["H", "8f", 0.1404, 0.0797, 0.58], ["H", "8f", 0.2472, 0.3007, 0.2276], ["O", "8f", 0.2033, 0.0837, 0.2649], ["S", "8f", 0.1747, 0.4803, 0.4412], ["F", "8f", 0.0327, 0.1359, 0.9437], ["F", "8f", 0.0882, 0.1509, 0.7922]], "relaxed_in": "r²SCAN+rVV10", "before_relaxation": {"source": "a measured one from the Crystallography Open Database", "space_group": "C2/c", "cell": {"a": 21.146, "b": 8.074, "c": 9.935, "beta": 112.59}, "sites": [["C", "8f", 0.0328, 0.1168, 0.2994], ["C", "8f", 0.0361, 0.069, 0.8108], ["C", "8f", 0.0611, 0.4524, 0.1695], ["C", "8f", 0.0877, 0.2331, 0.3741], ["C", "8f", 0.0996, 0.3807, 0.3175], ["C", "8f", 0.1395, 0.1971, 0.514], ["C", "8f", 0.188, 0.318, 0.5613], ["C", "8f", 0.2484, 0.3192, 0.6974], ["H", "8f", 0.0184, 0.497, 0.1656], ["H", "8f", 0.0525, 0.3673, 0.0972], ["H", "8f", 0.0878, 0.461, 0.6508], ["H", "8f", 0.1401, 0.1016, 0.5668], ["H", "8f", 0.2459, 0.2684, 0.2382], ["O", "8f", 0.2084, 0.0732, 0.2682], ["S", "8f", 0.1725, 0.4761, 0.4354], ["F", "8f", 0.0394, 0.1344, 0.9394], ["F", "8f", 0.0856, 0.1464, 0.7791]]}}, "values": {"formation_energy_eV_per_atom": -0.308, "energy_above_hull_meV_per_atom": 312, "cohesive_energy_eV_per_atom": 5.08, "band_gap_eV": 2.81, "gap_is_direct": true, "least_direct_gap_eV": 2.81, "density_g_per_cm3": 1.68, "volume_Å3_per_atom": 10.87, "magnetic_order": "none", "covalent_groups_of_non_metals_per_formula_unit": {"C16H10F4O2S2": 1}, "dimensions_of_bonding": 0, "is_polar": false, "nearest_neighbours_Å": {"C–H": 1.08, "C–O": 1.22, "C–F": 1.36, "C–C": 1.37, "C–S": 1.71}, "neighbours": {"C1 and C4": "3 C at 1.37 to 1.50 Å", "C2": "2 F at 1.36 and 1.37 Å (106° apart) and 2 C at 1.50 and 1.55 Å", "C3": "3 H at 1.09 Å and 1 C at 1.48 Å", "C5 and C7": "2 C at 1.37 to 1.48 Å (127 to 128° apart) and 1 S at 1.71 to 1.73 Å", "C6": "1 H at 1.08 Å and 2 C at 1.37 and 1.42 Å (C–C–C 113°)", "C8": "1 H at 1.11 Å, 1 O at 1.22 Å and 1 C at 1.44 Å (O–C–C 124°)", "H1, H2, H3, H4 and H5": "1 C at 1.08 to 1.11 Å", "O": "1 C at 1.22 Å", "S": "2 C at 1.71 and 1.73 Å (92° apart)", "F1 and F2": "1 C at 1.36 to 1.37 Å"}, "lowest_mixture_of_other_formulas": [{"formula": "C", "share_of_atoms": 0.456}, {"formula": "(H3O)(HF)F", "space_group": "P2_1/c", "share_of_atoms": 0.412, "formation_energy_eV_per_atom": -1.46, "structure_is_from": "the Materials Project"}, {"formula": "CH4", "space_group": "I-43m", "share_of_atoms": 0.073, "formation_energy_eV_per_atom": -0.258, "structure_is_from": "the Materials Project"}, {"formula": "S", "share_of_atoms": 0.059}], "energy_above_that_mixture_meV_per_atom": 312}, "measured": ["Measured at 100 K: a = 21.146 Å, b = 8.074 Å, c = 9.935 Å and β = 112.59° (Chem.Commun., 2012; COD 7108580). The relaxed volume is 5.6% smaller. In the measured cell, the relaxed fractional coordinates put every atom but H within 0.17 Å of its measured place, and every H within 0.43 Å. A measured place of H is often rough, above all where it was found with X-rays, which hardly see H and put it too near the atom that it is bonded to."], "notes_on_the_results": {"notes": ["DFT reaches this structure both by itself and after a learned potential has taken the relaxation's first steps. No distortion of lower symmetry was looked for, except any that an order of spins or orbitals brings, so the crystal may be unstable against one.", "Its volume ends 6% smaller than in the measured structure from which it began. The calculation leaves out thermal and zero-point expansion.", "The strongest bonds, judged by their lengths, form separate C₁₆H₁₀O₂S₂F₄ groups, and the shortest contact between those is H–O at 2.21 Å. Between atoms other than H it is F–F at 2.96 Å.", "No moments survive from a start with parallel spins.", "The band gap is direct, at Γ."]}, "run_times": {"relaxation_and_ground_state": ["The learned potential PET-MAD, first guess at the structure, which DFT may not use (68 atoms): 33 s on 4 vCPUs (Intel Xeon).", "r²SCAN+rVV10 single point, 2 runs (68 atoms, 15 k-points, spin-polarised): 13 to 23 s each on 16 vCPUs.", "r²SCAN+rVV10 relaxation, 4 runs (68 atoms): from 7 s (15 k-points, 2 steps) to 29 s (15 k-points, 19 steps) on 16 vCPUs (AMD EPYC), summing to 65 s.", "r²SCAN+rVV10 single point with band energies, 2 runs (68 atoms, 15 k-points): 16 s (bands at 51 k-points) and 25 s (bands at 22 k-points) on 16 vCPUs.", "Together these used 40 vCPU-minutes."]}}